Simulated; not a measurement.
{"material": "Ga", "space_group": "Cmcm (63)", "method": "Plane-wave PAW DFT in our DFT code, on a perfect, fully ordered crystal, which may really be disordered, or stable only at another pressure or temperature. The main method, r²SCAN, relaxed it at 0 K within its space group, and searched its primitive cell for a lower electronic or magnetic state. Its Fermi surface is in r²SCAN, PBEsol, LAK (the meta-GGA of Lebeda, Aschebrock and Kümmel), HSE06 and r²SCAN with spin–orbit coupling, all from that structure and any moments, with no further search. Spin–orbit coupling is left out unless it's named. The interpolated bands were cut into sheets at a row of energies, for a thermal mean at 295 K, and Chambers's formula was summed over the electrons' semiclassical orbits on them, without magnetic breakdown. Except in any section on phonons, the scattering isn't calculated. Every state is assumed to have either the same mean free path λ or the same relaxation time, whose size then cancels from the weak-field Hall coefficient. In r²SCAN with spin–orbit coupling the sheets are the program's coarser ones, since the run with the usual ones failed. The Hall tensors for assumed scattering in r²SCAN with spin–orbit coupling, at 295 K, and any bands' parts of them, come instead from further runs, in which our own code summed the weak-field limit of Chambers's formula over the sheets' triangles, with no orbits. Those sheets were cut at the usual accuracy, though in r²SCAN with spin–orbit coupling without the program's optional refinement.", "definitions": "The Hall tensor R is that of E = (R B) × J, and is negative for electrons. Its mean is a third of its trace. The Hall density is 1/|eR|, from that mean, and counts the carriers only for a single round pocket. ρλ is the resistivity times an equal path, and its mean is that of the mean conductivity. The Hall mobility is the size of the mean R over the mean resistivity, so in an anisotropic metal it mixes directions. It's left out where the anisotropy is extreme, or puts it above the mobility for every choice of axes. The ballistic conductance is per area of the named plane. x lies along a, y in the plane of a and b, and z at right angles to both.", "tests": "Our tests, as shares of a Hall tensor's largest component (or of 0.5e-10 m³/C, if that is more), for assumed scattering: in the main method, finer meshes and sheets moved about 4,000 metals' tensors at 0 K by a median 0.3%, about one in 100 by over 10%, and the worst by 56%. Our own sum over the triangles stands in for the orbits where the usual sheets failed, where ρλ differs over tenfold between directions, or where the tensors at 0 and 295 K lie very far apart. In PBEsol, VASP with BoltzTraP2 repeated 131 cells of up to 8 atoms within a median 2.5% for equal paths and 5% for equal times, though a tenth were over about 20% off, and the worst 73%. The finer settings moved the mean transverse magnetoresistance at 100 T nm by a median 0.3% of itself and up to 20%, where it's over 0.001%. HSE06's k-mesh is twice as coarse as the others', and neither it nor the phonons' meshes were tested.", "lab_check": "Our Hall coefficients missed their lab check, which was fixed beforehand for equal paths. In 16 nonmagnetic elements at room temperature, the main method's differed from the measured ones by a median 59%, and had the wrong sign in 5 of the 14 that aren't near zero. For equal times they differed by 41%, with one of those signs wrong and another value near zero, and with the phonons' own scattering by 24% (in 15), with none wrong. Most of the measurements were taken at second hand, and one doubtful one was left out.", "series": ["Elemental metals: Hall coefficients"], "doubts": ["Some of these results are doubtful; see the notes after them."], "with_the_phonons'_scattering": {"method": "The linearised Boltzmann equation was solved at 295 K, at each functional's own 0 K lattice and without spin–orbit coupling, with harmonic phonons and their couplings from density-functional perturbation theory. It leaves out thermal expansion, anharmonicity, defects and all other scattering. The mean free path is ρλ over the resistivity, averaged over three axes.", "by_method": {"r²SCAN": {"Hall_coefficient_1e-10_m3_C": {"field along a": -0.179, "field along b": -0.028, "field along c": -0.13, "mean": -0.112}, "resistivity_uohm_cm": {"along a": 12.0, "along b": 10.1, "along c": 7.83, "mean": 9.68}, "mean_free_path_nm": 7.42, "Hall_mobility_cm2_V_s": 1.2, "cell_lengths_A": [2.74, 7.935, 3.338]}}, "no_result": {"PBEsol": "Its harmonic phonons have imaginary modes, of up to 0.42i meV, beside which the scattering has no converged value.", "RPBE": "Its harmonic phonons have imaginary modes, of up to 1.3i meV, beside which the scattering has no converged value."}, "the_resistivity's_lab_check": "This method passed its lab check on elemental metals. At room temperature the main method differed from the measured phonon-limited resistivities of 7 nonmagnetic cubic metals by 8% on average (6 too low), and gave no value for one hexagonal one. In the one magnet, whose scattering by spins it leaves out, it was 55% too low. It differed from less certain values for Ru by 13% on average (all too low)."}, "Hall_coefficient_at_295_K_for_assumed_scattering_1e-10_m3_C": {"r²SCAN": {"equal_mean_free_paths": {"field along a": 0.046, "field along b": 0.2, "field along c": -0.347, "mean": -0.034}, "equal_relaxation_times": {"field along a": 0.055, "field along b": 0.265, "field along c": 0.077, "mean": 0.132}}, "PBEsol": {"equal_mean_free_paths": {"field along a": -0.02, "field along b": 0.026, "field along c": -0.348, "mean": -0.114}, "equal_relaxation_times": {"field along a": -0.026, "field along b": 0.132, "field along c": -0.016, "mean": 0.03}}, "LAK": {"equal_mean_free_paths": {"field along a": 0.061, "field along b": 0.217, "field along c": -0.306, "mean": -0.009}, "equal_relaxation_times": {"field along a": 0.077, "field along b": 0.301, "field along c": 0.133, "mean": 0.17}}, "HSE06": {"equal_mean_free_paths": {"field along a": 0.017, "field along b": 0.106, "field along c": -0.383, "mean": -0.087}, "equal_relaxation_times": {"field along a": 0.018, "field along b": 0.204, "field along c": 0.037, "mean": 0.086}}, "r²SCAN with spin–orbit coupling": {"equal_mean_free_paths": {"field along a": 0.047, "field along b": 0.195, "field along c": -0.337, "mean": -0.032}, "equal_relaxation_times": {"field along a": 0.055, "field along b": 0.258, "field along c": 0.08, "mean": 0.131}}}, "its_mean_for_equal_paths": {"sign": "It's within 0.05e-10 m³/C of zero in at least one method, so its sign is unsure.", "range_across_methods_1e-10_m3_C": 0.105, "as_percent_of_their_mean_size": 190.0, "equal_times_give_the_opposite_sign_in": ["HSE06"]}, "from_that_mean": {"PBEsol": {"sign": "as of electrons", "Hall_density_1e22_per_cm3": 54.7, "Hall_density_per_atom": 9.92, "Hall_mobility_for_each_nm_of_path_cm2_V_s": 0.168}}, "by_band_in_r²SCAN_for_equal_paths": {"about": "The bands near the Fermi level, upwards in energy, but for those with next to no part. Two that a screw axis sticks together on a face of the zone count as one.", "bands": [{"percent_of_the_conductivity": 97.5, "part_of_the_mean_Hall_coefficient_1e-10_m3_C": 0.262}, {"percent_of_the_conductivity": 2.5, "part_of_the_mean_Hall_coefficient_1e-10_m3_C": -0.295}]}, "magnetoresistance": {"about": "The rise of the resistivity in a field, in % and to no finer than 0.001, for equal paths. It depends only on the field times the path. A mean is over fields and currents along x, y and z. These values have no lab check.", "transverse_mean": {"r²SCAN": {"100 T nm": 0.83, "1000 T nm": 25.0}, "PBEsol": {"100 T nm": 0.95, "1000 T nm": 26.0}, "LAK": {"100 T nm": 0.78, "1000 T nm": 24.0}, "HSE06": {"100 T nm": 0.85, "1000 T nm": 26.0}, "r²SCAN with spin–orbit coupling": {"100 T nm": 1.0, "1000 T nm": 27.0}}, "longitudinal_mean": {"r²SCAN": {"100 T nm": 0.36, "1000 T nm": 9.7}, "PBEsol": {"100 T nm": 0.45, "1000 T nm": 10.0}, "LAK": {"100 T nm": 0.32, "1000 T nm": 9.2}, "HSE06": {"100 T nm": 0.37, "1000 T nm": 9.9}, "r²SCAN with spin–orbit coupling": {"100 T nm": 0.36, "1000 T nm": 9.3}}, "in_r²SCAN_at_100_T_nm": {"field along x": {"current along x": 0.45, "current along y": 0.81, "current along z": 0.35}, "field along y": {"current along x": 1.6, "current along y": 0.33, "current along z": 0.66}, "field along z": {"current along x": 0.84, "current along y": 0.66, "current along z": 0.3}}}, "Fermi_surface": {"r²SCAN": {"rho_lambda_1e-16_ohm_m2": {"along a": 8.35, "along b": 8.19, "along c": 5.65, "mean": 7.16}, "mean_speed_1e5_m_s": 16.6, "ballistic_conductance_1e15_S_m2": {"(001)": 1.22, "(100)": 0.899, "(010)": 0.974, "(110)": 0.916, "(101)": 1.09, "(011)": 1.16, "(111)": 1.08}}, "PBEsol": {"rho_lambda_1e-16_ohm_m2": {"along a": 7.61, "along b": 7.74, "along c": 5.54, "mean": 6.8}, "mean_speed_1e5_m_s": 15.9, "ballistic_conductance_1e15_S_m2": {"(001)": 1.26, "(100)": 0.978, "(010)": 1.02, "(110)": 0.992, "(101)": 1.15, "(011)": 1.2, "(111)": 1.13}}, "LAK": {"rho_lambda_1e-16_ohm_m2": {"along a": 8.77, "along b": 8.54, "along c": 5.64, "mean": 7.34}, "mean_speed_1e5_m_s": 16.8, "ballistic_conductance_1e15_S_m2": {"(001)": 1.21, "(100)": 0.862, "(010)": 0.944, "(110)": 0.879, "(101)": 1.07, "(011)": 1.14, "(111)": 1.05}}, "HSE06": {"rho_lambda_1e-16_ohm_m2": {"along a": 8.17, "along b": 8.11, "along c": 5.58, "mean": 7.06}, "mean_speed_1e5_m_s": 17.9, "ballistic_conductance_1e15_S_m2": {"(001)": 1.24, "(100)": 0.919, "(010)": 0.985, "(110)": 0.935, "(101)": 1.11, "(011)": 1.17, "(111)": 1.09}}, "r²SCAN with spin–orbit coupling": {"rho_lambda_1e-16_ohm_m2": {"along a": 8.36, "along b": 8.2, "along c": 5.65, "mean": 7.17}, "mean_speed_1e5_m_s": 16.6, "ballistic_conductance_1e15_S_m2": {"(001)": 1.22, "(100)": 0.898, "(010)": 0.972, "(110)": 0.915, "(101)": 1.09, "(011)": 1.15, "(111)": 1.08}}}, "at_0_K": {"Hall_coefficient_1e-10_m3_C": {"r²SCAN": {"equal_mean_free_paths": {"field along a": 0.045, "field along b": 0.198, "field along c": -0.353, "mean": -0.037}, "equal_relaxation_times": {"field along a": 0.057, "field along b": 0.267, "field along c": 0.077, "mean": 0.134}}}, "largest_change_of_a_component_with_finer_meshes_and_sheets_in_r²SCAN": {"equal_mean_free_paths": {"1e-10_m3_C": 0.0, "percent_of_the_largest_component": 0.1}, "equal_relaxation_times": {"1e-10_m3_C": 0.001, "percent_of_the_largest_component": 0.2}}}, "copper_calculated_likewise": {"Hall_coefficient_at_295_K_1e-10_m3_C": {"with_the_phonons'_scattering": {"r²SCAN": -0.399, "PBEsol": -0.389, "RPBE": -0.477}, "equal_mean_free_paths": {"r²SCAN": -0.357, "PBEsol": -0.358, "LAK": -0.35, "HSE06": -0.375}, "equal_relaxation_times": {"r²SCAN": -0.452, "PBEsol": -0.453, "LAK": -0.444, "HSE06": -0.472}}, "transverse_magnetoresistance_at_100_T_nm_percent": {"r²SCAN": 0.027, "PBEsol": 0.027, "LAK": 0.027, "HSE06": 0.028}}, "structure_in_r²SCAN": {"conventional_cell": {"lengths_A": [2.74, 7.9347, 3.3382], "angles_deg": [90.0, 90.0, 90.0]}, "primitive_vectors_A": [[1.37, -3.9673, 0.0], [1.37, 3.9673, 0.0], [0.0, 0.0, 3.3382]], "fractional_sites": [["Ga", 0.8662, 0.1338, 0.25], ["Ga", 0.1338, 0.8662, 0.75]]}, "notes_on_the_results": {"doubts": ["Its lattice has imaginary harmonic phonons at 295 K in PBEsol and RPBE, of up to 1.3i meV. Whether the real crystal keeps this structure wasn't calculated. In RPBE the program warned that its phonons hadn't converged with their meshes.", "The mean Hall coefficient's sign depends on the scattering: r²SCAN's for equal paths is the opposite of that for equal times, and so may be wrong.", "In r²SCAN its bands' parts of the mean Hall coefficient for equal paths nearly cancel, so unequal scattering could change even its sign."]}, "run_times": ["r²SCAN relaxation of the crystal, with a search for lower electronic states, in our DFT code (2 atoms): 153 s on 32 vCPUs (Intel Xeon).", "r²SCAN Fermi sheets at 295 K, with their orbits in a magnetic field, in our DFT code (2 atoms): 124 s on 16 vCPUs (Intel Xeon).", "r²SCAN Fermi sheets at 0 K, with their orbits in a magnetic field, in our DFT code, 2 runs (2 atoms): 21 to 48 s each on 16 vCPUs (Intel Xeon).", "PBEsol Fermi sheets at 295 K, with their orbits in a magnetic field, in our DFT code (2 atoms): 131 s on 16 vCPUs (AMD EPYC).", "LAK Fermi sheets at 295 K, with their orbits in a magnetic field, in our DFT code (2 atoms): 76 s on 16 vCPUs (AMD EPYC).", "HSE06 Fermi sheets at 295 K, with their orbits in a magnetic field, in our DFT code (2 atoms): 223 s on 16 vCPUs (Intel Xeon).", "r²SCAN with spin–orbit coupling Fermi sheets at 295 K, with their orbits in a magnetic field, in our DFT code, in which at least one calculation stopped for want of memory: 133 s on 16 vCPUs (Intel Xeon).", "r²SCAN with spin–orbit coupling Fermi sheets at 295 K, with their orbits in a magnetic field, in our DFT code (2 atoms): 49 s on 16 vCPUs (Intel Xeon).", "r²SCAN phonons and their Hall coefficient, in our DFT code (2 atoms): 977 s on 32 vCPUs (Intel Xeon).", "PBEsol relaxation of the crystal, with a search for lower electronic states, in our DFT code (2 atoms): 30 s on 32 vCPUs (AMD EPYC).", "PBEsol phonons and their Hall coefficient, in our DFT code (2 atoms): 1,810 s on 32 vCPUs (AMD EPYC 9755).", "RPBE relaxation of the crystal, with a search for lower electronic states, in our DFT code (2 atoms): 35 s on 32 vCPUs (AMD EPYC).", "RPBE phonons and their Hall coefficient, in our DFT code (2 atoms): 1,101 s on 32 vCPUs (AMD EPYC 9755).", "r²SCAN with spin–orbit coupling Fermi sheets at 295 K, for the sum over their triangles, in our DFT code (2 atoms): 153 s on 16 vCPUs (Intel Xeon)."]}